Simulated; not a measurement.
{"series": "Core levels of the products of the adsorption of ClF3 on the hydroxylated (100) faces of Si and Ge", "what_changes": "the share of Ge", "about": "These values are gathered from the members' own records, and the series may have further members that aren't given here. A pair of members is compared in the methods that have both. The methods disagree on it if two put it in opposite orders, each by more than any stated margin, and it's otherwise too close to tell if one is within that margin. Signs are counted likewise. A percentage is null where the mean size is within the margin. Agreement between methods doesn't show that they're right.", "quantities": [{"quantity": "Cl 2p3/2 binding energy from the clean face's vacuum level, in eV", "methods_and_checks": ["Plane-wave PAW DFT in VASP 6.6.1, as the difference of total energies with and without a core hole, corrected on a surface for the hole's periodic images. Each functional takes the same structure, which r²SCAN+rVV10 in our DFT code relaxed, mostly from a learned potential's proposal. Each element's binding energies are tied to one measured line, so the functionals' agreement on their size shows little, and it's their changes between members that test them. The runs have a frozen core, and on our test molecules r²SCAN's 2p shifts of Al, Si, P and S were on average 6 to 7% larger than all-electron PySCF's, by up to 0.6 eV, and some metals' were off by as large a share or more. A small shift whose initial- and final-state parts nearly cancel can be off by a larger one. A member with unlike atoms of an element gives the sort that its note names. Unless the quantity names an element, that atom can be of another element from one member to the next, as the one that binds comes first. Outside metals each face has its own zero, its vacuum level, so a change of binding energy between faces includes that of their potentials, and spectra wouldn't show it as it stands. Members can differ in their site and coverage, and their own records have the known errors."], "members": [{"member": "Si(100)-(2×1), with one OH and one H on each dimer, and every OH on the same side of the row", "note": "2p3/2 of Cl, bonded to Si of the surface", "r²SCAN": 204.22, "HSE06": 204.19, "PBEsol": 204.17}, {"member": "Si₀.₅Ge₀.₅(100), with OH on each dimer's Si and H on its Ge, on alternate sides of the row", "note": "2p3/2 of Cl, bonded to Si of the surface", "r²SCAN": 204.41, "HSE06": 204.39, "PBEsol": 204.35}, {"member": "Ge(100)-(2×1), with one OH and one H on each dimer, and every OH on the same side of the row", "note": "2p3/2 of Cl in ClF (which has no bond to the surface), bonded to F; its own record has a doubt. Its energy was slow to settle, probably as electrons drifted into a level that the hole pulls down, so every functional's value may include some or all of that transfer.", "r²SCAN": 204.22, "HSE06": 204.77, "PBEsol": 204.11}], "agreement": {"margin": 0.1, "all methods": {"on_each_member's_sign": {"agree": 3, "disagree": 0}, "on_each_pair's_order": {"agree": 1, "disagree": 1, "too_close_to_tell": 1}}, "HSE06 against r²SCAN": {"on_each_member's_sign": {"agree": 3, "disagree": 0}, "on_each_pair's_order": {"agree": 1, "disagree": 1, "too_close_to_tell": 1}, "mean_difference": 0.167, "mean_absolute_difference_as_percent_of_the_mean_size": 0.1, "mean_absolute_difference_in_changes_between_members_as_percent_of_their_mean_size": 305.3}, "PBEsol against r²SCAN": {"on_each_member's_sign": {"agree": 3, "disagree": 0}, "on_each_pair's_order": {"agree": 2, "disagree": 0, "too_close_to_tell": 1}, "mean_difference": -0.0733, "mean_absolute_difference_as_percent_of_the_mean_size": 0.0, "mean_absolute_difference_in_changes_between_members_as_percent_of_their_mean_size": 31.6}}}, {"quantity": "shift from free ClF3's Cl bonded to 3 F, in eV", "methods_and_checks": ["Plane-wave PAW DFT in VASP 6.6.1, as the difference of total energies with and without a core hole, corrected on a surface for the hole's periodic images. Each functional takes the same structure, which r²SCAN+rVV10 in our DFT code relaxed, mostly from a learned potential's proposal. Each element's binding energies are tied to one measured line, so the functionals' agreement on their size shows little, and it's their changes between members that test them. The runs have a frozen core, and on our test molecules r²SCAN's 2p shifts of Al, Si, P and S were on average 6 to 7% larger than all-electron PySCF's, by up to 0.6 eV, and some metals' were off by as large a share or more. A small shift whose initial- and final-state parts nearly cancel can be off by a larger one. A member with unlike atoms of an element gives the sort that its note names. Unless the quantity names an element, that atom can be of another element from one member to the next, as the one that binds comes first. Outside metals each face has its own zero, its vacuum level, so a change of binding energy between faces includes that of their potentials, and spectra wouldn't show it as it stands. Members can differ in their site and coverage, and their own records have the known errors."], "members": [{"member": "Si(100)-(2×1), with one OH and one H on each dimer, and every OH on the same side of the row", "note": "2p3/2 of Cl, bonded to Si of the surface; counted from free ClF3's Cl bonded to 3 F", "r²SCAN": -8.57, "HSE06": -8.93, "PBEsol": -8.41}, {"member": "Si₀.₅Ge₀.₅(100), with OH on each dimer's Si and H on its Ge, on alternate sides of the row", "note": "2p3/2 of Cl, bonded to Si of the surface; counted from free ClF3's Cl bonded to 3 F", "r²SCAN": -8.38, "HSE06": -8.73, "PBEsol": -8.23}, {"member": "Ge(100)-(2×1), with one OH and one H on each dimer, and every OH on the same side of the row", "note": "2p3/2 of Cl in ClF (which has no bond to the surface), bonded to F; counted from free ClF3's Cl bonded to 3 F; its own record has a doubt. Its energy was slow to settle, probably as electrons drifted into a level that the hole pulls down, so every functional's value may include some or all of that transfer.", "r²SCAN": -8.57, "HSE06": -8.34, "PBEsol": -8.47}], "agreement": {"margin": 0.1, "all methods": {"on_each_member's_sign": {"agree": 3, "disagree": 0}, "on_each_pair's_order": {"agree": 1, "disagree": 1, "too_close_to_tell": 1}}, "HSE06 against r²SCAN": {"on_each_member's_sign": {"agree": 3, "disagree": 0}, "on_each_pair's_order": {"agree": 1, "disagree": 1, "too_close_to_tell": 1}, "mean_difference": -0.16, "mean_absolute_difference_as_percent_of_the_mean_size": 3.7, "mean_absolute_difference_in_changes_between_members_as_percent_of_their_mean_size": 310.5}, "PBEsol against r²SCAN": {"on_each_member's_sign": {"agree": 3, "disagree": 0}, "on_each_pair's_order": {"agree": 2, "disagree": 0, "too_close_to_tell": 1}, "mean_difference": 0.137, "mean_absolute_difference_as_percent_of_the_mean_size": 1.6, "mean_absolute_difference_in_changes_between_members_as_percent_of_their_mean_size": 31.6}}}, {"quantity": "F 1s binding energy from the clean face's vacuum level, in eV", "methods_and_checks": ["Plane-wave PAW DFT in VASP 6.6.1, as the difference of total energies with and without a core hole, corrected on a surface for the hole's periodic images. Each functional takes the same structure, which r²SCAN+rVV10 in our DFT code relaxed, mostly from a learned potential's proposal. Each element's binding energies are tied to one measured line, so the functionals' agreement on their size shows little, and it's their changes between members that test them. The runs have a frozen core, and on our test molecules r²SCAN's 2p shifts of Al, Si, P and S were on average 6 to 7% larger than all-electron PySCF's, by up to 0.6 eV, and some metals' were off by as large a share or more. A small shift whose initial- and final-state parts nearly cancel can be off by a larger one. A member with unlike atoms of an element gives the sort that its note names. Unless the quantity names an element, that atom can be of another element from one member to the next, as the one that binds comes first. Outside metals each face has its own zero, its vacuum level, so a change of binding energy between faces includes that of their potentials, and spectra wouldn't show it as it stands. Members can differ in their site and coverage, and their own records have the known errors."], "members": [{"member": "Si(100)-(2×1), with one OH and one H on each dimer, and every OH on the same side of the row", "note": "1s of F, bonded to Si of the surface", "r²SCAN": 689.65, "HSE06": 689.55, "PBEsol": 689.57}, {"member": "Si₀.₅Ge₀.₅(100), with OH on each dimer's Si and H on its Ge, on alternate sides of the row", "note": "1s of F, bonded to Si of the surface; the mean of 2 at 689.47 and 1 at 690.87 in r²SCAN", "r²SCAN": 689.94, "HSE06": 689.84, "PBEsol": 689.88}, {"member": "Ge(100)-(2×1), with one OH and one H on each dimer, and every OH on the same side of the row", "note": "1s of F, bonded to Ge of the surface; the mean of 1 at 688.83 and 1 at 689.35 in r²SCAN", "r²SCAN": 689.09, "HSE06": 689.03, "PBEsol": 689.08}], "agreement": {"margin": 0.1, "all methods": {"on_each_member's_sign": {"agree": 3, "disagree": 0}, "on_each_pair's_order": {"agree": 3, "disagree": 0}}, "HSE06 against r²SCAN": {"on_each_member's_sign": {"agree": 3, "disagree": 0}, "on_each_pair's_order": {"agree": 3, "disagree": 0}, "mean_difference": -0.0867, "mean_absolute_difference_as_percent_of_the_mean_size": 0.0, "mean_absolute_difference_in_changes_between_members_as_percent_of_their_mean_size": 4.7}, "PBEsol against r²SCAN": {"on_each_member's_sign": {"agree": 3, "disagree": 0}, "on_each_pair's_order": {"agree": 3, "disagree": 0}, "mean_difference": -0.05, "mean_absolute_difference_as_percent_of_the_mean_size": 0.0, "mean_absolute_difference_in_changes_between_members_as_percent_of_their_mean_size": 8.2}}}, {"quantity": "shift from free ClF3's F bonded to Cl, in eV", "methods_and_checks": ["Plane-wave PAW DFT in VASP 6.6.1, as the difference of total energies with and without a core hole, corrected on a surface for the hole's periodic images. Each functional takes the same structure, which r²SCAN+rVV10 in our DFT code relaxed, mostly from a learned potential's proposal. Each element's binding energies are tied to one measured line, so the functionals' agreement on their size shows little, and it's their changes between members that test them. The runs have a frozen core, and on our test molecules r²SCAN's 2p shifts of Al, Si, P and S were on average 6 to 7% larger than all-electron PySCF's, by up to 0.6 eV, and some metals' were off by as large a share or more. A small shift whose initial- and final-state parts nearly cancel can be off by a larger one. A member with unlike atoms of an element gives the sort that its note names. Unless the quantity names an element, that atom can be of another element from one member to the next, as the one that binds comes first. Outside metals each face has its own zero, its vacuum level, so a change of binding energy between faces includes that of their potentials, and spectra wouldn't show it as it stands. Members can differ in their site and coverage, and their own records have the known errors."], "members": [{"member": "Si(100)-(2×1), with one OH and one H on each dimer, and every OH on the same side of the row", "note": "1s of F, bonded to Si of the surface; counted from free ClF3's F bonded to Cl (the mean of 3 such atoms, at 693.16 eV in r²SCAN, which lie from 692.35 to 694.77)", "r²SCAN": -3.51, "HSE06": -3.56, "PBEsol": -3.6}, {"member": "Si₀.₅Ge₀.₅(100), with OH on each dimer's Si and H on its Ge, on alternate sides of the row", "note": "1s of F, bonded to Si of the surface; the mean of 2 at -3.69 and 1 at -2.29 in r²SCAN; counted from free ClF3's F bonded to Cl (the mean of 3 such atoms, at 693.16 eV in r²SCAN, which lie from 692.35 to 694.77)", "r²SCAN": -3.22, "HSE06": -3.27, "PBEsol": -3.3}, {"member": "Ge(100)-(2×1), with one OH and one H on each dimer, and every OH on the same side of the row", "note": "1s of F, bonded to Ge of the surface; the mean of 1 at -4.33 and 1 at -3.81 in r²SCAN; counted from free ClF3's F bonded to Cl (the mean of 3 such atoms, at 693.16 eV in r²SCAN, which lie from 692.35 to 694.77)", "r²SCAN": -4.07, "HSE06": -4.08, "PBEsol": -4.09}], "agreement": {"margin": 0.1, "all methods": {"on_each_member's_sign": {"agree": 3, "disagree": 0}, "on_each_pair's_order": {"agree": 3, "disagree": 0}}, "HSE06 against r²SCAN": {"on_each_member's_sign": {"agree": 3, "disagree": 0}, "on_each_pair's_order": {"agree": 3, "disagree": 0}, "mean_difference": -0.0367, "mean_absolute_difference_as_percent_of_the_mean_size": 1.0, "mean_absolute_difference_in_changes_between_members_as_percent_of_their_mean_size": 4.7}, "PBEsol against r²SCAN": {"on_each_member's_sign": {"agree": 3, "disagree": 0}, "on_each_pair's_order": {"agree": 3, "disagree": 0}, "mean_difference": -0.0633, "mean_absolute_difference_as_percent_of_the_mean_size": 1.8, "mean_absolute_difference_in_changes_between_members_as_percent_of_their_mean_size": 8.2}}}, {"quantity": "shift from the substrate's own line, of a surface atom that the species has changed, in eV", "methods_and_checks": ["Plane-wave PAW DFT in VASP 6.6.1, as the difference of total energies with and without a core hole, corrected on a surface for the hole's periodic images. Each functional takes the same structure, which r²SCAN+rVV10 in our DFT code relaxed, mostly from a learned potential's proposal. Each element's binding energies are tied to one measured line, so the functionals' agreement on their size shows little, and it's their changes between members that test them. The runs have a frozen core, and on our test molecules r²SCAN's 2p shifts of Al, Si, P and S were on average 6 to 7% larger than all-electron PySCF's, by up to 0.6 eV, and some metals' were off by as large a share or more. A small shift whose initial- and final-state parts nearly cancel can be off by a larger one. A member with unlike atoms of an element gives the sort that its note names. Unless the quantity names an element, that atom can be of another element from one member to the next, as the one that binds comes first. Outside metals each face has its own zero, its vacuum level, so a change of binding energy between faces includes that of their potentials, and spectra wouldn't show it as it stands. Members can differ in their site and coverage, and their own records have the known errors."], "members": [{"member": "Si(100)-(2×1), with one OH and one H on each dimer, and every OH on the same side of the row", "note": "2p3/2 of surface Si bonded to O and Si, and to F and Cl of the species", "r²SCAN": 3.28, "HSE06": 3.23, "PBEsol": 2.97}, {"member": "Si₀.₅Ge₀.₅(100), with OH on each dimer's Si and H on its Ge, on alternate sides of the row", "note": "2p3/2 of surface Si bonded to O and Ge, and to F and Cl of the species", "r²SCAN": 3.31, "HSE06": 3.28, "PBEsol": 3.01}, {"member": "Ge(100)-(2×1), with one OH and one H on each dimer, and every OH on the same side of the row", "note": "3d5/2 of surface Ge bonded to H and 2 Ge, and to F of the species", "r²SCAN": 0.72, "HSE06": 0.73, "PBEsol": 0.63}], "agreement": {"margin": 0.1, "all methods": {"on_each_member's_sign": {"agree": 3, "disagree": 0}, "on_each_pair's_order": {"agree": 2, "disagree": 0, "too_close_to_tell": 1}}, "HSE06 against r²SCAN": {"on_each_member's_sign": {"agree": 3, "disagree": 0}, "on_each_pair's_order": {"agree": 2, "disagree": 0, "too_close_to_tell": 1}, "mean_difference": -0.0233, "mean_absolute_difference_as_percent_of_the_mean_size": 1.2, "mean_absolute_difference_in_changes_between_members_as_percent_of_their_mean_size": 2.3}, "PBEsol against r²SCAN": {"on_each_member's_sign": {"agree": 3, "disagree": 0}, "on_each_pair's_order": {"agree": 2, "disagree": 0, "too_close_to_tell": 1}, "mean_difference": -0.233, "mean_absolute_difference_as_percent_of_the_mean_size": 9.6, "mean_absolute_difference_in_changes_between_members_as_percent_of_their_mean_size": 8.5}}}]}